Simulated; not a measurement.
{"material": "amorphous C₈₁H₁₉ at 2.482 g/cm³", "family": "covalent amorphous films", "design": {"base": "C", "second": "H", "second_percent": 19, "third": null, "third_percent": 0, "fourth": null, "fourth_percent": 0, "packing": 81}, "nominal_atomic_percent": {"C": 81.0, "H": 19.0}, "method": "One cell of this glass, which learned potentials quenched from the melt and DFT then relaxed. One cell's values scatter about the glass's. Springs hindered gas molecules from forming while it was hot, and where there is Si they also hinder any O from bonding to C or H. The density is an input. So fast a quench leaves far more dangling bonds than a real film has, and the composition may really crystallise or unmix. VASP then calculated the cells in r²SCAN+rVV10 at one k-point, without spin. A cell counts as relaxed if no force is over 0.15 eV/Å. A learned potential proposes how the ions follow a strain or a field, and directions in which it slides are pinned. That can leave one cell's modulus a fifth too high. The moduli are Voigt's averages, an upper bound. Neighbours are counted within 0.4 Å of the sum of their covalent radii but not across four-membered rings, and their means are over the atoms other than hydrogen. The mean bond length averages each kind of bond's median, and leaves out bonds to hydrogen. The formation energy is from the elements' crystals and molecules, whose runs had their own cutoff and k-meshes, with no correction. The electrons' responses are plain r²SCAN's. The spectrum is of independent electrons on a finer mesh, with the empty bands raised by HSE06's shift. The index is at 633 nm, from ε∞ in a finite field, with that spectrum's dispersion. A defect's absorption can pull a cell's index below √ε∞.", "check_against_measurements": {"summary": "Against measurements on deposited films, at their measured densities, this method's mean error, and its root-mean-square error in a change, were: Young's modulus 15% high and 31% (9 cases, and 4 with no value); index 31% high and 76% (10 cases, and 7 with no value); dielectric constant κ 4% low and 23% (13 cases, and 1 with no value). Over amorphous materials of all sorts, they were 1% high and 2% for 50 bond lengths, and 1% high and 13% for 53 coordination numbers. The index did no better than predicting no change. No formation energy or thermal conductivity was compared.", "properties": {"Young's modulus": {"bar": "missed, with an error in a change of 31%, against a bar of 22% and 143% for predicting no change", "least_change_taken_as_resolved": "37%"}, "dielectric constant κ": {"bar": "missed, with an error in a change of 23%, against a bar of 15% and 40% for predicting no change", "least_change_taken_as_resolved": "27%"}, "mean bond length": {"bar": "missed, with an error in a change of 2.7% among films, against a bar of 2% and 22% for predicting no change", "least_change_taken_as_resolved": "4%"}, "mean coordination number": {"bar": "missed, with an error in a change of 13% (15% among films), against a bar of 10% and 69% for predicting no change", "least_change_taken_as_resolved": "17%"}}, "failed": {"refractive index": "an error in a change of 76%, against a bar of 3.5% and 18% for predicting no change"}}, "atoms_in_the_cell": {"C": 94, "H": 22}, "density_g_per_cm3": 2.482, "youngs_modulus_gpa": 370.731, "mean_coordination": 3.404, "mean_bond_length_angstrom": 1.485, "formation_energy_ev_per_atom": 0.398, "pressure_gpa": 11.177, "bulk_modulus_gpa": 236.989, "shear_modulus_gpa": 149.576, "hse06_gap_between_levels_at_gamma_ev": 0.548, "failures": ["It gave no response to a field. The electrons didn't reach self-consistency."], "structure_from_the_learned_potential": {"cubic_cell_side_angstrom": 9.166, "positions_angstrom": {"C": [[4.816, 2.078, 3.04], [2.908, 4.25, 0.756], [7.719, 0.972, 3.247], [0.201, 8.03, 6.012], [1.821, 3.591, 1.71], [7.414, 3.285, 6.104], [1.866, 0.226, 0.235], [8.815, 7.172, 3.404], [5.851, 1.876, 0.263], [2.942, 8.678, 9.028], [3.221, 5.594, 0.991], [4.612, 7.579, 0.698], [4.6, 1.101, 0.847], [4.202, 7.082, 4.235], [7.275, 7.556, 0.232], [8.285, 4.689, 0.655], [3.535, 7.605, 7.034], [0.383, 7.566, 8.74], [1.254, 8.837, 6.275], [4.394, 1.286, 7.264], [6.305, 4.141, 8.799], [7.008, 9.033, 6.066], [8.18, 5.445, 8.493], [0.72, 1.192, 4.537], [5.09, 0.173, 7.997], [1.883, 1.664, 3.833], [8.874, 3.285, 5.964], [1.529, 6.853, 8.318], [8.518, 6.479, 2.191], [8.355, 6.933, 8.67], [8.689, 0.526, 0.539], [4.291, 3.858, 6.317], [6.711, 2.603, 1.38], [4.994, 8.125, 7.139], [0.459, 3.972, 4.98], [0.418, 3.386, 7.253], [1.106, 1.023, 5.818], [6.503, 7.345, 3.878], [2.852, 2.061, 4.676], [7.82, 7.493, 4.277], [6.875, 4.631, 5.632], [7.153, 1.024, 7.121], [2.886, 7.37, 8.41], [6.575, 2.37, 6.678], [3.45, 1.991, 0.474], [8.032, 3.388, 3.149], [4.012, 6.92, 2.853], [5.451, 7.633, 4.724], [2.735, 3.99, 6.46], [7.229, 3.831, 0.685], [6.318, 7.276, 2.497], [4.692, 5.241, 6.846], [1.124, 2.362, 1.118], [7.386, 7.023, 1.636], [0.131, 4.943, 7.558], [0.084, 3.973, 3.622], [4.352, 8.982, 0.116], [0.123, 5.376, 1.549], [5.739, 3.098, 2.447], [1.926, 2.956, 7.071], [0.584, 8.339, 3.334], [4.434, 1.04, 2.315], [6.063, 4.144, 4.557], [2.315, 5.554, 4.452], [2.276, 1.808, 6.098], [7.279, 9.103, 0.347], [6.804, 5.086, 8.0], [3.225, 0.869, 6.671], [6.451, 0.73, 8.47], [3.316, 6.364, 4.977], [9.019, 1.753, 1.255], [6.202, 5.468, 6.712], [0.983, 4.583, 2.533], [7.954, 2.152, 2.218], [6.676, 3.673, 3.44], [3.513, 6.212, 6.401], [5.22, 3.137, 8.679], [2.985, 6.093, 2.309], [5.06, 2.666, 7.162], [1.772, 4.626, 5.387], [5.806, 8.319, 5.918], [2.676, 8.737, 6.578], [0.547, 8.902, 0.079], [2.126, 1.551, 0.615], [2.358, 5.326, 6.791], [5.039, 7.347, 2.013], [8.208, 8.589, 5.211], [3.817, 3.294, 0.209], [4.312, 2.316, 4.413], [1.373, 5.673, 7.721], [8.888, 0.312, 4.007], [2.036, 5.489, 3.115], [4.666, 3.738, 4.846], [3.77, 6.642, 0.194]], "H": [[2.493, 3.16, 2.454], [0.235, 6.965, 6.124], [5.14, 3.934, 2.052], [1.993, 1.47, 2.791], [8.223, 1.167, 7.249], [4.005, 4.375, 4.258], [6.723, 0.111, 1.258], [8.95, 5.319, 6.588], [2.302, 2.684, 8.032], [5.504, 7.331, 7.668], [4.504, 5.216, 7.917], [0.869, 5.81, 0.88], [1.52, 8.227, 3.882], [7.701, 5.198, 5.218], [4.865, 1.628, 5.066], [0.836, 8.555, 2.303], [9.13, 2.795, 8.041], [3.756, 0.3, 2.71], [7.134, 0.189, 2.79], [7.081, 1.37, 4.036], [6.483, 6.482, 6.463], [6.31, 7.233, 9.019]]}}, "structure_relaxed_by_dft": {"cubic_cell_side_angstrom": 9.166, "positions_angstrom": {"C": [[4.824, 2.059, 3.054], [2.917, 4.239, 0.755], [7.74, 0.976, 3.232], [0.158, 8.071, 6.043], [1.832, 3.578, 1.709], [7.409, 3.268, 6.095], [1.859, 0.22, 0.242], [8.821, 7.138, 3.418], [5.851, 1.877, 0.264], [2.947, 8.674, 9.0], [3.209, 5.582, 0.98], [4.608, 7.577, 0.688], [4.606, 1.089, 0.857], [4.195, 7.088, 4.218], [7.269, 7.564, 0.236], [8.283, 4.691, 0.651], [3.517, 7.606, 7.033], [0.376, 7.564, 8.755], [1.209, 8.889, 6.319], [4.401, 1.294, 7.239], [6.288, 4.155, 8.809], [6.979, 9.06, 6.037], [8.167, 5.455, 8.503], [0.76, 1.169, 4.499], [5.098, 0.176, 7.985], [1.942, 1.599, 3.82], [8.869, 3.292, 5.96], [1.522, 6.867, 8.314], [8.526, 6.481, 2.176], [8.348, 6.94, 8.67], [8.681, 0.536, 0.537], [4.289, 3.871, 6.312], [6.704, 2.607, 1.378], [4.985, 8.123, 7.133], [0.446, 3.99, 4.983], [0.402, 3.418, 7.264], [1.075, 1.069, 5.815], [6.504, 7.307, 3.884], [2.884, 2.028, 4.689], [7.829, 7.462, 4.288], [6.879, 4.651, 5.635], [7.146, 1.032, 7.115], [2.891, 7.362, 8.392], [6.568, 2.378, 6.672], [3.466, 1.984, 0.51], [8.042, 3.394, 3.133], [4.01, 6.903, 2.836], [5.453, 7.599, 4.716], [2.726, 4.007, 6.428], [7.213, 3.846, 0.69], [6.318, 7.281, 2.497], [4.686, 5.261, 6.843], [1.127, 2.359, 1.113], [7.394, 7.044, 1.631], [0.12, 4.955, 7.563], [0.095, 3.954, 3.612], [4.353, 8.984, 0.099], [0.14, 5.363, 1.531], [5.741, 3.088, 2.464], [1.907, 2.98, 7.064], [0.618, 8.294, 3.346], [4.46, 1.008, 2.328], [6.062, 4.181, 4.553], [2.298, 5.579, 4.448], [2.273, 1.836, 6.096], [7.276, 9.107, 0.343], [6.795, 5.098, 8.008], [3.213, 0.896, 6.7], [6.451, 0.733, 8.463], [3.296, 6.379, 4.964], [9.019, 1.767, 1.236], [6.204, 5.48, 6.716], [0.993, 4.563, 2.525], [7.957, 2.171, 2.196], [6.685, 3.66, 3.465], [3.503, 6.226, 6.387], [5.208, 3.138, 8.682], [2.97, 6.095, 2.3], [5.059, 2.675, 7.157], [1.771, 4.628, 5.39], [5.802, 8.322, 5.913], [2.634, 8.767, 6.646], [0.54, 8.911, 0.089], [2.13, 1.532, 0.615], [2.354, 5.335, 6.793], [5.042, 7.341, 1.999], [8.203, 8.606, 5.18], [3.827, 3.281, 0.218], [4.34, 2.312, 4.428], [1.366, 5.689, 7.716], [8.904, 0.293, 3.992], [2.015, 5.498, 3.11], [4.664, 3.753, 4.836], [3.77, 6.629, 0.188]], "H": [[2.496, 3.144, 2.468], [0.177, 7.007, 6.19], [5.125, 3.919, 2.083], [2.09, 1.369, 2.787], [8.222, 1.156, 7.253], [4.004, 4.379, 4.234], [6.71, 0.107, 1.253], [8.932, 5.349, 6.604], [2.294, 2.737, 8.032], [5.473, 7.314, 7.663], [4.499, 5.237, 7.918], [0.895, 5.756, 0.853], [1.541, 8.177, 3.922], [7.707, 5.222, 5.228], [4.912, 1.648, 5.098], [0.904, 8.505, 2.319], [9.126, 2.807, 8.048], [3.809, 0.241, 2.732], [7.143, 0.194, 2.781], [7.113, 1.373, 4.034], [6.501, 6.491, 6.473], [6.301, 7.257, 9.018]]}}, "run_times": ["melt and quenches on learned NEPs in LAMMPS, and an anneal on PET-MAD-S 1.6, 6 runs (115 to 116 atoms): 3,745 to 4,120 s each on 4 vCPUs (Intel Xeon).", "r²SCAN+rVV10 relaxation in VASP, 6 runs (115 to 116 atoms): 248 to 617 s each on 16 vCPUs (AMD EPYC, Intel Xeon).", "a step, with no result, 4 runs: 31 to 1,922 s each on 16 vCPUs (AMD EPYC, Intel Xeon).", "r²SCAN+rVV10 elastic constants in VASP, 6 runs (115 to 116 atoms): 411 to 859 s each on 16 vCPUs (AMD EPYC, Intel Xeon).", "HSE06 levels in VASP, 4 runs (115 to 116 atoms): 72 to 111 s each on 16 vCPUs (AMD EPYC, Intel Xeon).", "r²SCAN optical spectrum in VASP, 4 runs (115 to 116 atoms): 190 to 361 s each on 16 vCPUs (AMD EPYC, Intel Xeon)."]}